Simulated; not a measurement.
{"formula": "Li2Ag3OsO6", "space_group": "C2/m", "property": "relaxed structure and formation energy", "method": {"name": "r²SCAN", "program": "dft", "known_error": "On oxides and halides in our tests, it missed measured formation enthalpies by 0.07 eV per atom and volumes by 1% on average. Its competing phases and elements may have used any of our builds. Put on one zero, their energies agreed within 0.13 meV per atom in nine of ten, but about one magnetic run in fifty ended in another state."}, "notes": ["A learned potential took the relaxation's first steps, and DFT finished it. No distortion of lower symmetry was looked for, except any that an order of spins or orbitals brings, so the crystal may be unstable against one.", "The values with spin–orbit coupling rest on a further run, with no atom moved and the spins started along c. All the others leave it out.", "The hull is built from a list of measured and predicted phases of these elements, in the same method. Most of those were relaxed by a learned potential and then loosely by DFT, which in a few left the potential's cell as it was.", "In our tests the cohesive energies of 22 transition metals missed by 0.4 eV per atom on average, and a compound carries its elements' errors in proportion.", "A label such as Ag1 counts that element's sites, in the structure's order.", "The formation energy is relative to bcc Li, fcc Ag, hcp Os and O₂ molecules.", "Our list of phases has no other structure of this formula, so none was compared.", "Its gap is called direct or indirect in the zone of the magnetic cell, which is twice as large as the crystal's primitive cell and folds its bands.", "Its two gaps alone don't show whether spin–orbit coupling has inverted the bands.", "The magnetic orders were compared without spin–orbit coupling, which is strong on Os, and can change which is lowest.", "r²SCAN can choose the wrong magnetic order, or give one to a crystal that really has none."], "caution": "Some of these results are doubtful; see the notes after them.", "values": {"formation_energy_eV_per_atom": -1.059, "energy_above_hull_meV_per_atom": 0, "cohesive_energy_eV_per_atom": 4.14, "band_gap_eV": 0.22, "gap_is_direct": false, "least_direct_gap_eV": 0.32, "density_g_per_cm3": 7.22, "volume_Å3_per_atom": 11.96, "magnetic_order": "antiferromagnetic", "kind_of_order_is_decided_in_this_method": true, "net_moment_μB_per_formula_unit": 0.0, "formation_energy_with_spin_orbit_eV_per_atom": -1.06, "band_gap_with_spin_orbit_eV": 0.14, "dimensions_of_bonding": 3, "is_polar": false, "nearest_neighbours_Å": {"Os–O": 1.88, "Ag–O": 2.07, "Li–O": 2.07}, "neighbours": {"Li": "6 O (2 at 2.07 and 4 at 2.09 Å) [LiO₆ octahedron, angles 77 to 98°]", "Ag1": "2 O at 2.07 Å (180° apart) and 6 Ag at 2.98 Å", "Ag2": "2 O at 2.07 Å (174° apart) and 6 Ag (1 at 2.94, 3 at 2.98 and 2 at 3.00 Å)", "Os": "6 O at 1.88 Å [OsO₆ octahedron]", "O1": "1 Os at 1.88 Å, 1 Ag at 2.07 Å and 2 Li at 2.09 Å", "O2": "1 Os at 1.88 Å, 1 Ag at 2.07 Å and 2 Li at 2.07 and 2.09 Å"}, "shortest_distances_of_other_pairs_Å": {"Li–Li": 2.97, "Li–Os": 2.97, "Ag–Os": 3.55, "Li–Ag": 3.55}, "lowest_mixture_of_other_formulas": [{"formula": "Li5OsO6", "space_group": "C2/m", "share_of_atoms": 0.4, "formation_energy_eV_per_atom": -1.854, "structure_is_from": "the Materials Project"}, {"formula": "OsO4", "space_group": "C2/c", "share_of_atoms": 0.25, "formation_energy_eV_per_atom": -1.023, "structure_is_from": "the Materials Project"}, {"formula": "Ag3O", "space_group": "P-31m", "share_of_atoms": 0.2, "formation_energy_eV_per_atom": -0.128, "structure_is_from": "the Materials Project"}, {"formula": "Ag2O", "space_group": "Pn-3m", "share_of_atoms": 0.15, "formation_energy_eV_per_atom": -0.148, "structure_is_from": "the Materials Project"}], "energy_above_that_mixture_meV_per_atom": -14}, "structure": {"cell": {"a": 5.18, "b": 8.905, "c": 6.464, "beta": 105.74}, "sites": [["Li", "4g", 0, 0.1666, 0], ["Ag", "2c", 0, 0, 0.5], ["Ag", "4h", 0, 0.3351, 0.5], ["Os", "2b", 0, 0.5, 0], ["O", "4i", 0.1417, 0, 0.832], ["O", "8j", 0.0937, 0.3478, 0.8322]], "relaxed_in": "r²SCAN", "before_relaxation": {"source": "a calculated one from the Alexandria database", "space_group": "C2/m", "cell": {"a": 5.279, "b": 9.083, "c": 6.564, "beta": 105.61}, "sites": [["Li", "4g", 0, 0.1666, 0], ["Ag", "2c", 0, 0, 0.5], ["Ag", "4h", 0, 0.3354, 0.5], ["Os", "2b", 0, 0.5, 0], ["O", "4i", 0.1453, 0, 0.8326], ["O", "8j", 0.0927, 0.3492, 0.8321]]}}, "notes_on_the_results": {"notes": ["Through its 6 O, Li shares edges with 3 Li and 3 Os. Through its 6 O, Os shares edges with 6 Li. That count leaves out Ag.", "The relaxed crystal is itself among the listed phases, one from Alexandria.", "Without a U, the gap in r²SCAN of a compound with moments on an open d shell can be several times too narrow."]}, "run_times": {"relaxation_and_ground_state": ["The learned potential PET-MAD, first guess at the structure, which DFT may not use (12 atoms): 8 s on 4 vCPUs (Intel Xeon).", "r²SCAN single point, 2 runs (12 atoms): 10 s (63 k-points, spin-polarised) and 10 s (192 k-points, light settings) on 4 vCPUs (Intel Xeon).", "r²SCAN single point, 14 runs (spin-polarised): from 6 s (12 atoms, 192 k-points, light settings) to 64 s (24 atoms, 400 k-points) on 16 vCPUs (Intel Xeon), summing to 4.9 min.", "r²SCAN relaxation, 2 runs (spin-polarised): 19 s (12 atoms, 288 k-points, 6 steps) and 2.5 min (24 atoms, 400 k-points, 5 steps) on 16 vCPUs (Intel Xeon).", "r²SCAN single point with band energies, 3 runs (24 atoms, spin-polarised): from 14 s (42 k-points, bands at 12 k-points) to 1.9 min (400 k-points, bands at 133 k-points) on 16 vCPUs (Intel Xeon), summing to 3.5 min.", "r²SCAN+SOC single point with band energies, 2 runs (24 atoms, 42 k-points): 48 s (bands at 12 k-points) and 92 s (with a search for the band edges over many further k-points) on 16 vCPUs (Intel Xeon).", "Together these used 3.7 vCPU-hours."]}}